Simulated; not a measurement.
{"reaction": "[SnCl(H₂O)₃]⁺ + Cl⁻ ⇌ [SnCl₂(H₂O)] + 2 H₂O", "what": "Binding of Cl⁻, to give Sn(II) with 2 × chloride, at a net charge of 0", "ligand": {"name": "chloride", "as_a_neutral_molecule": "HCl", "SMILES_without_its_movable_protons,_and_with_its_donors_numbered": "[Cl-:1]"}, "about": "An equilibrium in water at 25 °C and infinite dilution, of the sort that decides what wet etches, cleans and polishes dissolve and keep in solution. A complex here has one central atom, and is given in its lowest form found, with whatever number of bound waters that has. Ions and ligands are crossed to fill series, so many of these species would really precipitate, polymerise or react further, or form too slowly to be seen, and none of that is considered.", "series": ["Binding of Cl⁻, to give M(II) with 2 × chloride, at a net charge of 0", "Binding of L, with a charge of −1, to give Sn(II) with 2 × L, at a net charge of 0", "Binding of Cl⁻, to give Sn(II) with n × chloride, at a net charge of +2 − n"], "method": {"solvent": "There are two models of the water, both inside a continuum. The fuller one gives each solute 12 explicit outer waters, beyond any that are bound to its centre. The other has no outer waters. The continuum has no hydrogen bonds, and hydrates small or highly charged ions too weakly, so without outer waters a reaction that neutralises charge is often too favourable by many powers of ten.", "structures": "The learned potential OrbMol-v2, with a cheap continuum and corrections from DFT, searched the number of bound waters, the donors, the protons' places, the shape and the conformation. The lowest forms were then relaxed in B3LYP-D4 by PySCF, in C-PCM water with SMD's radii, with def2-SVP on H to F, def2-TZVP on heavier atoms (less the main groups' f functions), and diffuse functions on N, chalcogens and halogens. They were ranked by their free energy in ωB97M-V, the main method, less 8 kJ/mol for each bound water, which is our estimate of its gain from outer waters. The lowest was given outer waters, as were any close second and any likely form with one or two more bound waters, which may last only among outer ones. The lowest of those was then taken, by that method and the potential's vibrations, or by DFT's own where those were in doubt. It's used in every method. The model with no outer waters uses the form from which that cluster was begun, which needn't be its own lowest. Except under its clusters, a species is described below as it is with no outer waters.", "outer_waters": "The learned potential searched about 250 arrangements of the outer waters on that form, and B3LYP-D4 relaxed the whole of the likeliest cluster in which the solute keeps its protons and ligands. Its vibrations are from one-sided differences of DFT's forces, less the potential's estimate of their anharmonic error. A solute X has the chemical potential of X(H₂O)₁₂, less that of (H₂O)₁₂ at a twelfth of the liquid's concentration. One minimum so stands for the liquid's many arrangements. Bound waters may come off as it relaxes, which leaves more than 12 outer ones, and those further ones are subtracted at water's own chemical potential. The solute's conformation isn't searched again among the waters, so it may keep an inner hydrogen bond that they would really open. A free ligand, or an ion with only water's ligands, usually has the mean of two or three independent searches. Any CCSD(T) value with outer waters is ωB97M-V's, plus what CCSD(T) changes in the reaction without them, in which each proton is for this counted as H₃O⁺ less H₂O. There is none if a species has another form among the waters.", "free_energies": "All methods share the terms for nuclear motion: a rigid rotor with B3LYP-D4's unscaled harmonic vibrations, from differences of its forces, with Grimme's free-rotor entropy for modes under about 100 cm⁻¹. Small imaginary wavenumbers, which waters' nearly free turns often give, count as real. The terms include the spin's multiplicity and the symmetry number, which for a complex and its clusters is that of its donors on the nearest ideal polyhedron, halved if it's chiral and its ligand isn't. A linear complex has the whole molecule's, if that is larger. Other forms, conformers and orbital degeneracy aren't counted. Solutes are at 1 mol/L, and water is the pure liquid.", "energies": "Final energies are single points by PySCF, in the def2-TZVPD basis with density fitting, in SMD's continuum of water at 25 °C, with SMD18's radii for Br and I and at least 2 Å for each metal. Elements past Kr have def2's scalar-relativistic core potentials, and there is no other relativity, no spin–orbit coupling and no counterpoise correction. The second continuum is C-PCM, with 1.2 times the van der Waals radii (1.32 Å for H, and at least 2.4 Å for metals) and no surface tensions. The values in a vacuum are on the same structures. There most ions with two or more negative charges don't bind their last electrons, which only the basis holds in. CCSD(T) is a composite estimate of its basis limit in a vacuum, with ωB97M-V's solvation energy added: Hartree–Fock in quadruple zeta, MP2's correlation extrapolated from triple and quadruple zeta (both by PySCF), and Psi4's DLPNO-CCSD(T) less its local MP2 in triple zeta, with its normal cut-offs, but for a tight one on pairs and looser ones on triples. The bases are jun-cc-pV(n+d)Z for H, B to F and Al to Cl, cc-pwCVnZ for the d block, and aug-cc-pwCVnZ less its highest diffuse shell for the heavier p block, with core potentials from Cu on. The d block's outer cores and the heavier p block's d shells are correlated, and other cores are frozen. On 14 small reactions of ours, the local approximation was 0.014 eV (0.6% of their mean size) from canonical CCSD(T) on average, and at most 0.04 eV (3%), and bound every complex a little too weakly.", "water": "With outer waters, a water molecule's chemical potential is the step from (H₂O)₁₂ to (H₂O)₁₃, by the means of about 16 searches of each. Without them, it's that of one molecule in the continuum, at 55.34 mol/L.", "properties": "Charges, spins and Wiberg's bond orders are of ωB97M-V's orbitals in SMD, in intrinsic atomic orbitals that are built on the free atoms' Hartree–Fock orbitals. The frontier levels are that calculation's too, where the lowest empty one is often a diffuse state, and the dipole is about the centre of mass.", "tests": "Of 464 species that were searched again with twice the starts, 13 came out over 14 kJ/mol lower with outer waters, which is 2.5 powers of ten in a constant, and 13 as much higher. The largest fall was 25 kJ/mol. Of 925 searches of outer waters on ions that had several, 1 ended over 25 kJ/mol above their middle one, or the lower of two. Such a stray is left out, but wouldn't be noticed in a complex with a ligand, which nearly always has only one. In 189 reactions with no outer waters, ωB97M-V/def2-QZVPPD was 2.9 kJ/mol from the main method on average (4.2% of their free energies' mean size). In 189 reactions with no outer waters, ωB97M-V by Psi4 was 0.9 kJ/mol from the main method on average (1.3% of their free energies' mean size).", "runs": "The runs below include those on rival forms, whose warnings needn't apply to the forms that are used."}, "results": [{"model": "with 12 outer waters", "equation": "[SnCl(H₂O)₃]⁺ + Cl⁻ ⇌ [SnCl₂(H₂O)] + 2 H₂O", "known_error": "Against 553 binding constants that were measured, or follow from measured constants, ωB97M-V's values with 12 outer waters were 2.5 powers of ten off on average (50% of their mean size), with a mean error of +1.8. The other methods' average misses were: PBE0-D3(BJ) 3.3, r²SCAN-D4 2.9, CCSD(T) 2.5 (on 131). Between like-charged cases that differ only in the ion or the ligand, the 2741 changes were off by 67% of their measured mean size, and 92% of the 1754 of a power of ten or more had the right sign. Within one oxidation state, the 2708 changes were off by 67% of their measured mean size, and 92% of the 1736 of a power of ten or more had the right sign. The check of ωB97M-V, whose marks were 2 powers of ten, 50% and 85%, was missed. For the 270 with a ligand that we class, like this one, as binding by one donor, the mean error was +0.3, with a standard deviation of 1.9. For the 47 with this case's charges, the mean error was +0.0, with a standard deviation of 2.1. For the 15 with this ion, the mean error was +0.1, with a standard deviation of 3.9. For the 39 with this ligand, the mean error was −1.0, with a standard deviation of 2.0.", "scatter": "Independent searches of one solute's outer waters scatter by about 6 kJ/mol, which here is a standard deviation of about 1.5 in the value.", "log₁₀ K of binding": {"ωB97M-V": 0.9, "PBE0-D3(BJ)": 2.8, "r²SCAN-D4": 0.9, "CCSD(T)": 3.2}, "agreement": "The 4 methods agree in sign, and span 2.3. They share the structures and the model of the water, whose errors aren't in that spread."}, {"model": "with no outer waters", "equation": "[SnCl(H₂O)₃]⁺ + Cl⁻ ⇌ [SnCl₂(H₂O)] + 2 H₂O", "known_error": "Against 553 binding constants that were measured, or follow from measured constants, ωB97M-V's values with no outer waters were 9.3 powers of ten off on average (185% of their mean size), with a mean error of +9.3. The other methods' average misses were: PBE0-D3(BJ) 10.0, r²SCAN-D4 10.1, LC-ωPBE-D3(BJ) 10.4, CCSD(T) 9.1 (on 188). Between like-charged cases that differ only in the ion or the ligand, the 2741 changes were off by 121% of their measured mean size, and 93% of the 1754 of a power of ten or more had the right sign. Within one oxidation state, the 2708 changes were off by 120% of their measured mean size, and 93% of the 1736 of a power of ten or more had the right sign. The check of ωB97M-V, whose marks were 2 powers of ten, 50% and 85%, was missed. For the 270 with a ligand that we class, like this one, as binding by one donor, the mean error was +6.9, with a standard deviation of 5.1. For the 47 with this case's charges, the mean error was +7.4, with a standard deviation of 4.2. For the 15 with this ion, the mean error was +10.8, with a standard deviation of 7.8. For the 39 with this ligand, the mean error was +8.3, with a standard deviation of 4.2.", "log₁₀ K of binding": {"ωB97M-V": 10.0, "PBE0-D3(BJ)": 11.3, "r²SCAN-D4": 10.7, "LC-ωPBE-D3(BJ)": 11.1, "CCSD(T)": 12.3}, "agreement": "The 5 methods agree in sign, and span 2.3, or 23% of ωB97M-V's value. They share the structures and the model of the water, whose errors aren't in that spread.", "in_another_continuum": {"ωB97M-V in C-PCM": 8.3}}], "free_energy's_parts_kJ_per_mol": {"ωB97M-V energy in a vacuum": -504.3, "ωB97M-V SMD solvation": 473.6, "B3LYP-D4 nuclear motion, with spin and symmetry": -26.5, "total with no outer waters": -57.1, "ωB97M-V change to the model with outer waters": 52.2, "total with 12 outer waters": -4.9}, "second_search": {"about": "The species were searched again, with twice the starts and other random numbers, and their outer waters once more. The record's other values are the first search's.", "equation": "[SnCl(H₂O)₃]⁺ + Cl⁻ ⇌ [SnCl₂(H₂O)] + 2 H₂O", "ωB97M-V's log₁₀ K of binding": {"with 12 outer waters": -0.2, "with no outer waters": 10.5}, "ωB97M-V_free_energy_above_the_first_search's_form_with_no_outer_waters_kJ_per_mol": {"[SnCl(H₂O)₃]⁺": 3.3, "Cl⁻": 0.0, "[SnCl₂(H₂O)]": 0.8}}, "species": [{"species": "[SnCl(H₂O)₃]⁺", "spin": "singlet", "coordination_number": 4, "shape": "seesaw", "opposite_each_other": ["H₂O and H₂O"], "bonds_to_the_centre": [{"donor": "Cl", "B3LYP-D4_lengths_Å": [2.499], "ωB97M-V_bond_orders": [0.73]}, {"donor": "H₂O", "B3LYP-D4_lengths_Å": [2.349, 2.495, 2.497], "ωB97M-V_bond_orders": [0.32, 0.24, 0.24]}], "ωB97M-V_charges_e": {"Sn": 1.1, "Cl": -0.55, "H₂O, on average": 0.15}, "most_positive_proton": {"on": "O", "ωB97M-V_charge_e": 0.438, "B3LYP-D4_bond_length_Å": 0.974}, "ωB97M-V_levels_eV": {"highest filled": -9.867, "lowest empty": 0.505}, "ωB97M-V_dipole_D": 10.74, "ωB97M-V_SMD_solvation_energy_kJ_per_mol": -350.1, "CCSD_T1_diagnostic": 0.0123, "B3LYP-D4_zero_point_energy_kJ_per_mol": 191.4, "symmetry_number": 1, "searched": {"relaxations by the learned potential": 264, "constitutions ranked by DFT": 10, "forms that DFT began to relax": 7}, "other_forms": [{"form": "[SnCl(H₂O)₄]⁺", "spin": "singlet", "shape": "square pyramidal", "donors": {"Cl": 1, "H₂O": 4}, "free_energy_above_it_with_no_outer_waters_kJ_per_mol": {"ωB97M-V": 12.1, "PBE0-D3(BJ)": 12.6, "r²SCAN-D4": 10.4, "LC-ωPBE-D3(BJ)": 15.8}}, {"form": "[SnCl(H₂O)₂]⁺", "spin": "singlet", "shape": "trigonal pyramidal", "donors": {"Cl": 1, "H₂O": 2}, "free_energy_above_it_with_no_outer_waters_kJ_per_mol": {"ωB97M-V": 5.5, "PBE0-D3(BJ)": 4.6, "r²SCAN-D4": 7.7, "LC-ωPBE-D3(BJ)": 2.5}}], "forms_compared_with_outer_waters": {"about": "Each is from its own search, and as DFT left it. Their free energies are by ωB97M-V and the learned potential's vibrations, and are unsure by about 10 kJ/mol. ", "forms": [{"form": "[SnCl(H₂O)₃]⁺", "spin": "singlet", "shape": "seesaw", "donors": {"Cl": 1, "H₂O": 3}, "free_energy_kJ_per_mol": 0}, {"form": "[SnCl(H₂O)₄]⁺", "spin": "singlet", "shape": "square pyramidal", "donors": {"Cl": 1, "H₂O": 4}, "free_energy_kJ_per_mol": 20}]}, "its_clusters_with_outer_waters": [{"hydrogen_bonds_given_to_the_outer_waters": 6, "hydrogen_bonds_taken_from_them": 1, "ωB97M-V_charge_on_them_e": 0.38, "B3LYP-D4_bonds_to_the_centre_Å": {"Cl": [2.52], "H₂O": [2.3, 2.488, 2.516]}, "ωB97M-V_chemical_potential_less_that_with_no_outer_waters_kJ_per_mol": 3.4}]}, {"species": "Cl⁻", "spin": "singlet", "ωB97M-V_most_negative_donor's_charge_e": -1.0, "ωB97M-V_levels_eV": {"highest filled": -8.9, "lowest empty": 2.17}, "ωB97M-V_dipole_D": 0.0, "ωB97M-V_SMD_solvation_energy_kJ_per_mol": -269.7, "CCSD_T1_diagnostic": 0.0066, "B3LYP-D4_zero_point_energy_kJ_per_mol": 0.0, "symmetry_number": 1, "its_clusters_with_outer_waters": [{"hydrogen_bonds_given_to_the_outer_waters": 0, "hydrogen_bonds_taken_from_them": 4, "ωB97M-V_charge_on_them_e": -0.25, "ωB97M-V_chemical_potential_less_that_with_no_outer_waters_kJ_per_mol": -32.2}, {"hydrogen_bonds_given_to_the_outer_waters": 0, "hydrogen_bonds_taken_from_them": 4, "ωB97M-V_charge_on_them_e": -0.27, "ωB97M-V_chemical_potential_less_that_with_no_outer_waters_kJ_per_mol": -30.5}, {"hydrogen_bonds_given_to_the_outer_waters": 0, "hydrogen_bonds_taken_from_them": 4, "ωB97M-V_charge_on_them_e": -0.26, "ωB97M-V_chemical_potential_less_that_with_no_outer_waters_kJ_per_mol": -31.9}]}, {"species": "[SnCl₂(H₂O)]", "spin": "singlet", "coordination_number": 3, "shape": "trigonal pyramidal", "bonds_to_the_centre": [{"donor": "Cl", "B3LYP-D4_lengths_Å": [2.513, 2.518], "ωB97M-V_bond_orders": [0.7, 0.7]}, {"donor": "H₂O", "B3LYP-D4_lengths_Å": [2.378], "ωB97M-V_bond_orders": [0.3]}], "ωB97M-V_charges_e": {"Sn": 0.96, "Cl, on average": -0.56, "H₂O": 0.16}, "most_positive_proton": {"on": "O", "ωB97M-V_charge_e": 0.439, "B3LYP-D4_bond_length_Å": 0.974}, "ωB97M-V_levels_eV": {"highest filled": -9.339, "lowest empty": 0.443}, "ωB97M-V_dipole_D": 8.34, "ωB97M-V_SMD_solvation_energy_kJ_per_mol": -84.5, "CCSD_T1_diagnostic": 0.0131, "B3LYP-D4_zero_point_energy_kJ_per_mol": 68.2, "symmetry_number": 1, "searched": {"relaxations by the learned potential": 264, "constitutions ranked by DFT": 13, "forms that DFT began to relax": 7}, "other_forms": [{"form": "[SnCl₂(H₂O)₂]", "spin": "singlet", "shape": "seesaw", "donors": {"Cl": 2, "H₂O": 2}, "free_energy_above_it_with_no_outer_waters_kJ_per_mol": {"ωB97M-V": 2.6, "PBE0-D3(BJ)": 3.5, "r²SCAN-D4": 1.3, "LC-ωPBE-D3(BJ)": 5.4}}], "B3LYP-D4_harmonic_wavenumbers_cm⁻¹": "86 98 112 151 235 238 272 482 633 1589 3716 3794", "B3LYP-D4_atoms_Å": "Sn 0.000 0.000 0.000; Cl 2.253 -0.708 0.876; Cl -1.065 -2.255 0.310; O -0.733 0.466 2.213; H -0.393 1.303 2.574; H -0.545 -0.207 2.893", "forms_compared_with_outer_waters": {"about": "Each is from its own search, and as DFT left it. Their free energies are by ωB97M-V and B3LYP-D4's vibrations, since the learned potential's were in doubt here.", "forms": [{"form": "[SnCl₂(H₂O)]", "spin": "singlet", "shape": "trigonal pyramidal", "donors": {"Cl": 2, "H₂O": 1}, "free_energy_kJ_per_mol": 0}, {"form": "[SnCl₂(H₂O)₂]", "spin": "singlet", "shape": "seesaw", "donors": {"Cl": 2, "H₂O": 2}, "free_energy_kJ_per_mol": 15}]}, "its_clusters_with_outer_waters": [{"hydrogen_bonds_given_to_the_outer_waters": 2, "hydrogen_bonds_taken_from_them": 3, "ωB97M-V_charge_on_them_e": 0.08, "B3LYP-D4_bonds_to_the_centre_Å": {"Cl": [2.534, 2.589], "H₂O": [2.235]}, "ωB97M-V_chemical_potential_less_that_with_no_outer_waters_kJ_per_mol": 6.0}], "the_first_cluster's_B3LYP-D4_atoms_Å": "Sn 0.000 0.000 0.000; Cl 1.748 -0.966 1.647; Cl 0.177 -1.957 -1.600; O -1.715 -0.980 1.047; H -1.957 -0.552 1.920; H -1.854 -1.975 1.163; O 1.907 -3.896 3.167; H 1.679 -4.665 2.584; H 1.863 -3.115 2.586; O -4.046 -1.909 4.378; H -3.463 -1.173 4.086; H -3.472 -2.706 4.321; O -6.028 -2.236 2.548; H -6.281 -1.350 2.248; H -5.309 -2.084 3.219; O -0.480 -4.865 -0.183; H -1.152 -4.438 0.407; H -0.100 -4.109 -0.667; O -2.267 0.031 3.446; H -1.392 -0.127 3.895; H -2.449 0.979 3.526; O 1.317 -5.988 1.515; H 0.657 -5.608 0.876; H 0.849 -6.710 1.961; O -2.241 -3.523 1.381; H -2.242 -3.756 2.343; H -3.183 -3.618 1.080; O -4.835 -3.730 0.604; H -4.983 -3.306 -0.255; H -5.310 -3.157 1.261; O 0.100 -3.263 5.034; H 0.791 -3.571 4.381; H 0.401 -3.559 5.907; O 0.142 -0.583 4.478; H 0.111 -1.534 4.753; H 0.695 -0.585 3.673; O -2.295 -4.050 4.064; H -1.422 -3.833 4.482; H -2.511 -4.953 4.342; O 1.151 1.025 6.508; H 0.790 0.458 5.787; H 0.373 1.299 7.014"}], "run_times": ["a search by a learned potential (OrbMol-v2, with a cheap continuum), with single points by B3LYP-D4 in C-PCM water in PySCF, 3 runs (3 to 17 atoms): 18 to 99 s each on 8 vCPUs (AMD EPYC).", "relaxation of the likeliest forms by B3LYP-D4 in C-PCM water, in PySCF, 7 runs (12 to 17 atoms): 113 to 452 s each on 8 vCPUs (AMD EPYC, Intel Xeon).", "a search by a learned potential (OrbMol-v2, with a cheap continuum), with single points and forces by B3LYP-D4 in C-PCM water in PySCF, 2 runs (12 to 17 atoms): 82 to 124 s each on 8 vCPUs (AMD EPYC, Intel Xeon).", "relaxation of the likeliest forms by B3LYP-D4 in C-PCM water, in PySCF, 2 runs (3 to 9 atoms): 17 to 77 s each on 4 vCPUs (AMD EPYC, Intel Xeon).", "vibrations by B3LYP-D4 in C-PCM water, in PySCF, 9 runs (3 to 11 atoms): 5 to 264 s each on 4 vCPUs (AMD EPYC, Intel Xeon).", "def2-TZVPD single points in PySCF, in four functionals in SMD water, and in ωB97M-V also in C-PCM and a vacuum, 19 runs (1 to 17 atoms): 9 to 249 s each on 4 vCPUs (AMD EPYC, Intel Xeon).", "vibrations by B3LYP-D4 in C-PCM water, in PySCF, 2 runs (14 atoms): 162 to 289 s each on 16 vCPUs (AMD EPYC, Intel Xeon).", "a search of outer waters by a learned potential (OrbMol-v2, with a cheap continuum), 14 runs (37 to 50 atoms): 348 to 1,181 s each on 32 vCPUs (AMD EPYC, Intel Xeon).", "relaxation with outer waters by B3LYP-D4 in C-PCM water, in PySCF, 14 runs (37 to 50 atoms): 214 to 1,332 s each on 16 vCPUs (AMD EPYC, Intel Xeon).", "def2-TZVPD single points in PySCF, in three functionals in SMD water, 10 runs (42 to 50 atoms): 506 to 948 s each on 16 vCPUs (AMD EPYC, Intel Xeon).", "vibrations with outer waters by B3LYP-D4 in C-PCM water, in PySCF, 14 runs (37 to 48 atoms): 642 to 2,123 s each on 32 vCPUs (AMD EPYC, Intel Xeon).", "single point by B3LYP-D4 in C-PCM water, in PySCF (1 atoms): 11 s on 4 vCPUs (AMD EPYC).", "def2-TZVPD single points in PySCF, in three functionals in SMD water, 4 runs (37 atoms): 501 to 639 s each on 8 vCPUs (AMD EPYC, Intel Xeon).", "a search for forms with more bound waters by a learned potential (OrbMol-v2, with a cheap continuum), with single points by B3LYP-D4 in C-PCM water in PySCF, 2 runs (12 atoms): 32 to 38 s each on 8 vCPUs (AMD EPYC).", "a search by a learned potential (OrbMol-v2, with a cheap continuum), with single points by B3LYP-D4 in C-PCM water in PySCF, 2 runs (15 to 17 atoms): 85 to 159 s each on 16 vCPUs (AMD EPYC).", "a search by a learned potential (OrbMol-v2, with a cheap continuum), with single points and forces by B3LYP-D4 in C-PCM water in PySCF, 2 runs (12 to 17 atoms): 84 to 102 s each on 16 vCPUs (AMD EPYC, Intel Xeon)."]}